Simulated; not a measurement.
{"series": "AlClF2* → AlF2* + Cl*, on the clean faces of conductors", "what_changes": "the face", "about": "These values are gathered from the members' own records, and the series may have further members that aren't given here. A pair of members is compared in the methods that have both. The methods disagree on it if two put it in opposite orders, each by more than any stated margin, and it's otherwise too close to tell if one is within that margin. Signs are counted likewise. A percentage is null where the mean size is within the margin. Agreement between methods doesn't show that they're right.", "quantities": [{"quantity": "the reaction's energy, in eV", "methods_and_checks": ["Plane-wave PAW DFT. rev-vdW-DF2 made the structures and vibrations, from starts that learned potentials proposed, and r²SCAN+rVV10, optB88-vdW and RPBE are single points on those structures. optB88-vdW is close kin to rev-vdW-DF2, so their agreement shows little, and RPBE has no dispersion, so it binds large fragments too weakly. A star marks what is adsorbed. Each fragment is alone in its cell on a clean face, where a film that grows is crowded and rough. Energies are electronic, with no zero-point energy unless they say so. Against 9 binding energies of H, O and small molecules on Ru, Rh and Ir, derived from measurements, the mean absolute error was 0.33 eV (29% of the mean size) in rev-vdW-DF2, 0.49 (43%) in r²SCAN+rVV10, 0.33 (29%) in optB88-vdW and 0.29 (25%) in RPBE. In rev-vdW-DF2, all of them were too strong. RPBE's error is mostly that of NH₃ and two alkanes, which it binds too weakly or not at all. In rev-vdW-DF2, 7 differences between them of over 0.2 eV (0.61 on average) were 25% off, and 100% had the right sign. So rev-vdW-DF2 missed our pass mark (0.2 eV and 25%, with differences under 50% off and 85% right in sign). Trends between faces are barely tested. No measured case had a halogen, a precursor or a large ligand, or was on Mo or a compound. In all 26 whole reactions that were checked against tabulated enthalpies (of metal halides, carbonyls and RuO₄), all four methods put the way from the gaseous precursor to the film too far uphill, by a mean 1.6 to 1.9 eV a molecule (47% to 57% of the mean size). Their spread doesn't show this error, and how it's shared among the steps is unknown."], "members": [{"member": "Al₃Ta(110)", "rev-vdW-DF2": 0.69, "r²SCAN+rVV10": 0.82, "optB88-vdW": 0.72, "RPBE": 0.61}, {"member": "Al₃Ti(110)", "rev-vdW-DF2": 0.41, "r²SCAN+rVV10": 0.49, "optB88-vdW": 0.44, "RPBE": 0.35}, {"member": "CoAl(110)", "rev-vdW-DF2": -0.23, "r²SCAN+rVV10": -0.22, "optB88-vdW": -0.16, "RPBE": -0.16}, {"member": "D0₂₃-ZrAl₃(110)", "rev-vdW-DF2": 0.16, "r²SCAN+rVV10": 0.25, "optB88-vdW": 0.2, "RPBE": 0.11}, {"member": "IrAl(110)", "rev-vdW-DF2": 0.07, "r²SCAN+rVV10": 0.06, "optB88-vdW": 0.19, "RPBE": 0.2}, {"member": "NiAl(100)", "rev-vdW-DF2": 0.01, "r²SCAN+rVV10": 0.11, "optB88-vdW": 0.03, "RPBE": -0.01}, {"member": "NiAl(110)", "rev-vdW-DF2": 0.42, "r²SCAN+rVV10": 0.4, "optB88-vdW": 0.52, "RPBE": 0.56}, {"member": "Ni₂Al₃(10-11)", "rev-vdW-DF2": 0.17, "r²SCAN+rVV10": 0.29, "optB88-vdW": 0.22, "RPBE": 0.14}, {"member": "RhAl(110)", "rev-vdW-DF2": -0.1, "r²SCAN+rVV10": -0.11, "optB88-vdW": -0.05, "RPBE": -0.04}, {"member": "RuAl(100)", "rev-vdW-DF2": 0.58, "r²SCAN+rVV10": 1.0, "optB88-vdW": 0.54, "RPBE": 0.56}, {"member": "RuAl(110)", "rev-vdW-DF2": -0.02, "r²SCAN+rVV10": 0.02, "optB88-vdW": 0.05, "RPBE": 0.08}, {"member": "γ-TiAl(110)", "rev-vdW-DF2": 0.43, "r²SCAN+rVV10": 0.53, "optB88-vdW": 0.46, "RPBE": 0.4}], "agreement": {"margin": 0.05, "all methods but RPBE": {"on_each_member's_sign": {"agree": 9, "disagree": 0, "too_close_to_tell": 3}, "on_each_pair's_order": {"agree": 55, "disagree": 3, "too_close_to_tell": 8}}, "all methods": {"on_each_member's_sign": {"agree": 9, "disagree": 0, "too_close_to_tell": 3}, "on_each_pair's_order": {"agree": 52, "disagree": 6, "too_close_to_tell": 8}}, "r²SCAN+rVV10 against rev-vdW-DF2": {"on_each_member's_sign": {"agree": 10, "disagree": 0, "too_close_to_tell": 2}, "on_each_pair's_order": {"agree": 58, "disagree": 1, "too_close_to_tell": 7}, "mean_difference": 0.0875, "mean_absolute_difference_as_percent_of_the_mean_size": 34.3, "mean_absolute_difference_in_changes_between_members_as_percent_of_their_mean_size": 34.0}, "optB88-vdW against rev-vdW-DF2": {"on_each_member's_sign": {"agree": 9, "disagree": 0, "too_close_to_tell": 3}, "on_each_pair's_order": {"agree": 58, "disagree": 0, "too_close_to_tell": 8}, "mean_difference": 0.0475, "mean_absolute_difference_as_percent_of_the_mean_size": 19.8, "mean_absolute_difference_in_changes_between_members_as_percent_of_their_mean_size": 13.5}, "RPBE against rev-vdW-DF2": {"on_each_member's_sign": {"agree": 9, "disagree": 0, "too_close_to_tell": 3}, "on_each_pair's_order": {"agree": 54, "disagree": 2, "too_close_to_tell": 10}, "mean_difference": 0.0175, "mean_absolute_difference_as_percent_of_the_mean_size": 24.0, "mean_absolute_difference_in_changes_between_members_as_percent_of_their_mean_size": 26.5}}}, {"quantity": "the barrier, as the rise from the reactants to the highest of them, the top and the products, in eV", "methods_and_checks": ["Plane-wave PAW DFT. rev-vdW-DF2 made the structures and vibrations, from starts that learned potentials proposed, and r²SCAN+rVV10, optB88-vdW and RPBE are single points on those structures. optB88-vdW is close kin to rev-vdW-DF2, so their agreement shows little, and RPBE has no dispersion, so it binds large fragments too weakly. A star marks what is adsorbed. Each fragment is alone in its cell on a clean face, where a film that grows is crowded and rough. Energies are electronic, with no zero-point energy unless they say so. Against 15 barriers of small molecules on Ru, Rh, Ir and NiAl, derived from measurements (three are those of functionals that match molecular beams, one of them RPBE), the mean absolute error was 0.41 eV (46% of the mean size) in rev-vdW-DF2, 0.50 (55%) in r²SCAN+rVV10, 0.35 (39%) in optB88-vdW and 0.16 (18%) in RPBE. On average rev-vdW-DF2 put the 7 from the gas 0.56 eV (77%) too low, the 5 splittings on the surface 0.29 eV (31%) too low and the 3 recombinations 0.28 eV (22%) too high. In rev-vdW-DF2, 29 differences between them of over 0.2 eV (0.87 on average) were 58% off, and 86% had the right sign. So rev-vdW-DF2 missed our pass mark (0.2 eV and 25%, with differences under 50% off and 85% right in sign). RPBE met it. Trends between faces are barely tested. No measured case had a halogen, a precursor or a large ligand, or was on Mo or a silicide. In all 26 whole reactions that were checked against tabulated enthalpies (of metal halides, carbonyls and RuO₄), all four methods put the way from the gaseous precursor to the film too far uphill, by a mean 1.6 to 1.9 eV a molecule (47% to 57% of the mean size). Their spread doesn't show this error, and how it's shared among the steps is unknown."], "members": [{"member": "Al₃Ta(110)", "rev-vdW-DF2": 0.76, "r²SCAN+rVV10": 0.9, "optB88-vdW": 0.77, "RPBE": 0.65}, {"member": "Al₃Ti(110)", "rev-vdW-DF2": 0.43, "r²SCAN+rVV10": 0.51, "optB88-vdW": 0.45, "RPBE": 0.4}, {"member": "CoAl(110)", "rev-vdW-DF2": 0.08, "r²SCAN+rVV10": 0.09, "optB88-vdW": 0.11, "RPBE": 0.11}, {"member": "D0₂₃-ZrAl₃(110)", "rev-vdW-DF2": 0.28, "r²SCAN+rVV10": 0.37, "optB88-vdW": 0.31, "RPBE": 0.27}, {"member": "IrAl(110)", "rev-vdW-DF2": 0.37, "r²SCAN+rVV10": 0.34, "optB88-vdW": 0.49, "RPBE": 0.56}, {"member": "NiAl(100)", "rev-vdW-DF2": 0.28, "r²SCAN+rVV10": 0.45, "optB88-vdW": 0.28, "RPBE": 0.28}, {"member": "NiAl(110)", "note": "On a rigid slab the saddle has no imaginary mode, so its lowest one is left out of the rates.", "rev-vdW-DF2": 0.53, "r²SCAN+rVV10": 0.56, "optB88-vdW": 0.61, "RPBE": 0.67}, {"member": "Ni₂Al₃(10-11)", "rev-vdW-DF2": 0.43, "r²SCAN+rVV10": 0.56, "optB88-vdW": 0.46, "RPBE": 0.44}, {"member": "RhAl(110)", "rev-vdW-DF2": 0.21, "r²SCAN+rVV10": 0.19, "optB88-vdW": 0.21, "RPBE": 0.24}, {"member": "RuAl(100)", "rev-vdW-DF2": 0.85, "r²SCAN+rVV10": 1.26, "optB88-vdW": 0.82, "RPBE": 0.94}, {"member": "RuAl(110)", "rev-vdW-DF2": 0.11, "r²SCAN+rVV10": 0.12, "optB88-vdW": 0.14, "RPBE": 0.15}, {"member": "γ-TiAl(110)", "rev-vdW-DF2": 0.47, "r²SCAN+rVV10": 0.58, "optB88-vdW": 0.5, "RPBE": 0.48}], "agreement": {"margin": 0.05, "all methods but RPBE": {"on_each_member's_sign": {"agree": 12, "disagree": 0}, "on_each_pair's_order": {"agree": 52, "disagree": 1, "too_close_to_tell": 13}}, "all methods": {"on_each_member's_sign": {"agree": 12, "disagree": 0}, "on_each_pair's_order": {"agree": 49, "disagree": 4, "too_close_to_tell": 13}}, "r²SCAN+rVV10 against rev-vdW-DF2": {"on_each_member's_sign": {"agree": 12, "disagree": 0}, "on_each_pair's_order": {"agree": 56, "disagree": 1, "too_close_to_tell": 9}, "mean_difference": 0.0942, "mean_absolute_difference_as_percent_of_the_mean_size": 25.6, "mean_absolute_difference_in_changes_between_members_as_percent_of_their_mean_size": 46.1}, "optB88-vdW against rev-vdW-DF2": {"on_each_member's_sign": {"agree": 12, "disagree": 0}, "on_each_pair's_order": {"agree": 57, "disagree": 0, "too_close_to_tell": 9}, "mean_difference": 0.0292, "mean_absolute_difference_as_percent_of_the_mean_size": 8.5, "mean_absolute_difference_in_changes_between_members_as_percent_of_their_mean_size": 15.0}, "RPBE against rev-vdW-DF2": {"on_each_member's_sign": {"agree": 12, "disagree": 0}, "on_each_pair's_order": {"agree": 55, "disagree": 3, "too_close_to_tell": 8}, "mean_difference": 0.0325, "mean_absolute_difference_as_percent_of_the_mean_size": 14.4, "mean_absolute_difference_in_changes_between_members_as_percent_of_their_mean_size": 32.2}}}]}